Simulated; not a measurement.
{"material": "amorphous SiO₂/largely crystalline HfO₂ with an oxide layer of 75% Pb and 25% Sm", "family": "dipole layers between amorphous silica and largely crystalline hafnia", "design": {"dopant": "Pb", "codopant": "Sm", "share": 25}, "added_cations_1e14_per_cm2": {"Pb": 5.44, "Sm": 1.81}, "method": "Learned potentials made this structure. NEP89 quenched the two films, and PET-MAD relaxed them, and then, with every mass set to 25 u, melted the middle of the stack at 5000 K, held it at 3200 K for 4.5 ps, cooled it to 1400 K in 9 ps and then to 100 K, and relaxed it. r²SCAN in our DFT code at 500 eV (PAW, Γ point, dipole correction) then relaxed it for up to 12 steps, towards 0.12 eV/Å. Atoms tagged 0 stayed where the potentials put them, and those tagged 2 moved as one body. The undoped stacks' and crystalline oxides' values were calculated beforehand in our DFT code, with the same PAW files. A threshold shift is the vacuum step of a blank, which is the same stack with a layer of HfO₂, less this stack's. The learned potential is poor for open 4f shells, so it melted Y in place of Sm, and only the DFT relaxation tells the two apart. There Sm is trivalent, with its 4f electrons held in the core, so their levels are left out of the gap.", "check_against_measurements": "This method missed its check: for six elements, differences between mean shifts were 0.32 V off, where 0.25 was allowed and predicting no change gives 0.44. That supports a large change's direction, and not its size. The other quantities are unchecked. No measured shift was compared for Pb. No measured shift was compared for Sm.", "limits": "There is no silicon channel, gate metal or fixed charge, and the layer was put at the interface by hand. The potentials have no explicit long-range electrostatics. PET-MAD's energies favour large dipoles more than r²SCAN's do, so it probably exaggerates differences between layers. The slab's free faces can set its gap. The melt's height is fixed by an assumed volume for each oxide, which the added thickness mostly repeats.", "note": "This is one small glass. Its step scatters from glass to glass by 0.6 to 1.2 V, depending on the layer, so only the mean of many is a prediction. A state's shares are as our DFT code divides it among the atoms, and another division would give other shares.", "caution": "Some of these results are doubtful; see the notes after them.", "zero_of_the_shifts": "The blank only adds HfO₂ to HfO₂, which should shift nothing, yet its vacuum step lies 0.26 ± 0.05 V from that of the stack with no layer, for an unknown cause. So the zero of these shifts is unsure by about that much, and those from the blank were mostly more negative than the measured ones.", "threshold_shift_of_all_cells_V": {"mean": -0.701, "standard_error": 0.072, "cells": 126, "mean_from_the_stack_with_no_layer": -0.436}, "r2SCAN": {"vacuum_step_hafnia_less_silica_eV": -0.483, "slab_gap_eV": 3.319, "highest_filled_state_shares": {"O": 0.77, "Si": 0.01, "Hf": 0.02, "Sm": 0.01, "Pb": 0.19}, "lowest_empty_state_shares": {"O": 0.37, "Si": 0.03, "Hf": 0.0, "Sm": 0.0, "Pb": 0.6}, "threshold_shift_V": -1.413, "largest_force_left_eV_per_angstrom": 0.108, "dopants": {"Pb": {"effective_coordination_number": 3.46, "oxygen_bond_angstrom": 2.331, "share_of_its_oxygens_on_Si": 0.65, "share_of_its_oxygens_on_Hf": 0.5}, "Sm": {"effective_coordination_number": 4.95, "oxygen_bond_angstrom": 2.311, "share_of_its_oxygens_on_Si": 0.73, "share_of_its_oxygens_on_Hf": 0.27}}, "Si_O_Si_bridges": 40, "oxygens_on_one_Si": 16, "O_O_bonds": 0}, "structure_from_the_learned_potentials": {"cell_angstrom": [10.5, 10.5, 30.0], "elements": "O O O O Si Si O Si Si Si Si O O Si O O O O Si O O O Si O O O Si Si O Si Si Si Si O O O O Si O O O Si O Si O O O O Si O O O O O O Si Si O Si O O O O O Si O O O O Si O O Hf O O O O O O O O O O O O O O Hf O Hf O Hf O O Hf O O O O O Hf Hf O Hf O O O O O Hf O Hf Hf Hf O Hf O Hf O Hf O O O O O O Hf Hf Hf O Hf O O O Hf Hf Hf O O O O Hf Hf O Sm Pb O Pb O O Pb O Pb Sm O O O Pb O Pb O", "tags": "11100110101111110100100100100100010101110111101110000011010011101010010111211112112221122211221212112121222222211222121212121112221211212112111211111111111111111", "positions_angstrom": [[0.586, 6.199, 10.956], [3.633, 7.422, 10.579], [0.452, 5.235, 13.395], [1.158, 9.436, 7.49], [10.282, 9.322, 8.296], [8.631, 8.422, 13.714], [2.644, 9.325, 17.242], [3.871, 9.848, 6.804], [10.171, 6.168, 12.332], [7.702, 5.45, 6.756], [3.595, 0.312, 9.638], [4.333, 10.015, 10.852], [10.306, 4.38, 9.387], [5.914, 7.434, 12.887], [1.952, 8.258, 14.926], [8.345, 7.52, 15.032], [6.388, 6.367, 6.556], [2.034, 9.196, 11.749], [8.786, 3.986, 9.149], [4.925, 8.612, 6.634], [1.76, 3.806, 11.149], [4.45, 1.598, 9.126], [5.206, 7.167, 7.317], [6.644, 3.702, 12.919], [5.641, 7.363, 8.882], [8.546, 9.056, 5.716], [3.58, 8.73, 11.568], [4.771, 2.083, 7.612], [7.656, 3.997, 6.021], [1.155, 4.865, 10.127], [1.164, 9.407, 5.878], [3.706, 4.853, 8.212], [9.131, 0.048, 6.119], [4.722, 5.086, 9.538], [3.899, 6.18, 7.277], [7.995, 3.41, 10.414], [9.299, 10.493, 7.749], [7.335, 6.269, 15.295], [1.768, 0.356, 15.343], [0.131, 6.441, 16.604], [9.624, 7.906, 7.836], [1.07, 10.294, 10.963], [8.9, 9.976, 14.107], [8.129, 4.212, 13.195], [2.029, 2.848, 14.591], [0.422, 7.996, 5.47], [2.122, 0.738, 10.127], [5.864, 6.5, 11.512], [4.98, 6.612, 10.15], [3.931, 3.467, 7.381], [6.352, 2.299, 7.48], [4.395, 0.877, 6.569], [0.125, 0.099, 5.413], [2.744, 9.601, 5.619], [9.148, 2.91, 13.276], [1.632, 9.389, 15.985], [9.46, 7.758, 6.2], [0.267, 0.803, 11.944], [7.792, 2.586, 6.827], [8.871, 6.288, 5.98], [6.016, 6.598, 14.292], [8.042, 4.917, 14.694], [4.514, 8.309, 12.846], [8.246, 1.367, 5.837], [1.609, 1.913, 15.837], [8.867, 2.793, 8.038], [0.017, 1.954, 16.167], [2.251, 5.004, 8.911], [7.91, 5.144, 8.361], [10.344, 7.696, 17.523], [3.472, 9.816, 8.392], [0.074, 9.537, 9.891], [2.121, 2.41, 19.226], [9.034, 7.618, 18.554], [1.588, 9.468, 24.585], [5.917, 2.504, 20.716], [0.99, 7.711, 18.747], [8.729, 4.304, 18.917], [6.21, 0.787, 18.941], [6.831, 5.969, 24.587], [3.351, 9.474, 20.974], [0.968, 0.698, 18.931], [1.903, 7.717, 22.768], [9.646, 9.472, 24.535], [9.643, 5.977, 24.542], [7.42, 9.556, 17.12], [1.006, 4.233, 18.887], [5.684, 0.72, 24.156], [4.433, 4.227, 22.575], [8.275, 5.973, 23.065], [3.528, 4.084, 18.966], [4.881, 7.738, 20.543], [4.433, 0.72, 22.57], [7.159, 4.222, 22.772], [7.297, 5.912, 19.037], [7.158, 0.721, 22.771], [3.342, 5.904, 20.877], [4.389, 5.98, 24.533], [8.55, 6.083, 20.804], [0.071, 9.148, 16.708], [5.687, 4.221, 24.159], [4.821, 0.761, 20.508], [7.157, 7.721, 22.774], [4.825, 4.172, 20.513], [1.906, 0.72, 22.767], [9.685, 0.721, 22.581], [9.645, 2.471, 24.536], [6.832, 9.471, 24.587], [1.904, 4.224, 22.762], [3.021, 9.469, 23.051], [4.39, 9.472, 24.524], [10.033, 0.698, 20.447], [2.219, 9.569, 19.278], [0.441, 0.719, 24.162], [9.684, 4.224, 22.582], [5.683, 7.72, 24.16], [0.614, 2.477, 20.673], [0.441, 4.22, 24.163], [3.461, 0.736, 19.075], [0.438, 7.718, 24.166], [0.64, 9.408, 20.662], [1.587, 5.966, 24.586], [8.591, 9.367, 20.819], [1.588, 2.473, 24.579], [7.851, 2.368, 17.086], [3.333, 2.499, 20.944], [7.407, 2.454, 19.086], [3.024, 5.971, 23.054], [8.273, 9.471, 23.064], [4.39, 2.472, 24.524], [10.063, 4.246, 20.444], [6.832, 2.471, 24.583], [5.872, 9.495, 20.678], [8.792, 0.643, 18.866], [8.275, 2.471, 23.062], [10.002, 7.703, 20.502], [3.022, 2.472, 23.049], [6.171, 4.181, 18.795], [8.604, 2.45, 20.83], [9.686, 7.718, 22.581], [0.646, 6.014, 20.628], [2.257, 5.887, 19.152], [7.31, 9.574, 19.067], [4.433, 7.72, 22.572], [8.839, 0.452, 16.493], [4.523, 7.898, 16.976], [3.543, 7.781, 19.077], [1.87, 6.077, 15.127], [2.478, 2.434, 17.114], [6.292, 7.722, 18.929], [9.476, 3.968, 16.635], [7.23, 8.382, 12.812], [4.342, 3.977, 16.862], [0.85, 3.025, 12.863], [7.01, 6.025, 16.84], [5.907, 5.924, 20.607], [8.717, 5.391, 12.198], [5.899, 3.224, 10.981], [3.209, 5.969, 17.239], [8.534, 0.894, 12.302], [9.813, 7.704, 12.821]]}, "structure_after_r2SCAN": {"cell_angstrom": [10.5, 10.5, 30.0], "elements": "O O O O Si Si O Si Si Si Si O O Si O O O O Si O O O Si O O O Si Si O Si Si Si Si O O O O Si O O O Si O Si O O O O Si O O O O O O Si Si O Si O O O O O Si O O O O Si O O Hf O O O O O O O O O O O O O O Hf O Hf O Hf O O Hf O O O O O Hf Hf O Hf O O O O O Hf O Hf Hf Hf O Hf O Hf O Hf O O O O O O Hf Hf Hf O Hf O O O Hf Hf Hf O O O O Hf Hf O Sm Pb O Pb O O Pb O Pb Sm O O O Pb O Pb O", "tags": "11100110101111110100100100100100010101110111101110000011010011101010010111211112112221122211221212112121222222211222121212121112221211212112111211111111111111111", "positions_angstrom": [[0.737, 6.11, 10.985], [3.7, 7.354, 10.608], [0.616, 5.145, 13.439], [1.158, 9.436, 7.49], [10.282, 9.322, 8.296], [8.813, 8.349, 13.604], [3.259, 9.243, 17.047], [3.871, 9.848, 6.804], [10.34, 6.061, 12.356], [7.702, 5.45, 6.756], [3.632, 0.292, 9.647], [4.406, 9.976, 10.824], [10.296, 4.402, 9.374], [6.089, 7.367, 12.809], [2.5, 8.199, 14.729], [8.559, 7.445, 14.922], [6.388, 6.367, 6.556], [2.132, 9.123, 11.735], [8.786, 3.986, 9.149], [4.925, 8.612, 6.634], [1.751, 3.644, 11.066], [4.45, 1.598, 9.126], [5.206, 7.167, 7.317], [6.766, 3.666, 12.937], [5.641, 7.363, 8.882], [8.546, 9.056, 5.716], [3.69, 8.682, 11.567], [4.771, 2.083, 7.612], [7.656, 3.997, 6.021], [1.178, 4.779, 10.118], [1.164, 9.407, 5.878], [3.706, 4.853, 8.212], [9.131, 0.048, 6.119], [4.75, 5.054, 9.508], [3.899, 6.18, 7.277], [7.974, 3.406, 10.399], [9.299, 10.493, 7.749], [7.578, 6.186, 15.189], [2.358, 0.299, 15.184], [0.647, 6.41, 16.374], [9.624, 7.906, 7.836], [1.14, 10.205, 10.969], [9.087, 9.903, 13.958], [8.284, 4.105, 13.153], [2.823, 2.745, 14.313], [0.422, 7.996, 5.47], [2.164, 0.691, 10.155], [5.978, 6.415, 11.454], [5.033, 6.559, 10.138], [3.931, 3.467, 7.381], [6.352, 2.299, 7.48], [4.395, 0.877, 6.569], [0.125, 0.099, 5.413], [2.744, 9.601, 5.619], [9.247, 2.78, 13.223], [2.232, 9.323, 15.81], [9.46, 7.758, 6.2], [0.347, 0.682, 11.972], [7.792, 2.586, 6.827], [8.871, 6.288, 5.98], [6.24, 6.501, 14.198], [8.279, 4.814, 14.65], [4.713, 8.271, 12.787], [8.246, 1.367, 5.837], [2.272, 1.896, 15.566], [8.867, 2.793, 8.038], [0.641, 2.082, 15.589], [2.251, 5.004, 8.911], [7.91, 5.144, 8.361], [10.956, 7.642, 17.346], [3.472, 9.816, 8.392], [0.107, 9.499, 9.89], [2.786, 2.329, 19.032], [9.662, 7.596, 18.384], [2.328, 9.383, 24.406], [6.614, 2.424, 20.562], [1.629, 7.617, 18.528], [9.385, 4.248, 18.744], [6.878, 0.727, 18.773], [7.571, 5.884, 24.408], [4.059, 9.383, 20.774], [1.626, 0.619, 18.723], [2.643, 7.632, 22.589], [10.386, 9.387, 24.356], [10.382, 5.892, 24.363], [7.984, 9.5, 16.96], [1.658, 4.154, 18.701], [6.423, 0.635, 23.977], [5.173, 4.142, 22.396], [9.015, 5.888, 22.887], [4.185, 4.022, 18.758], [5.553, 7.673, 20.364], [5.173, 0.635, 22.391], [7.898, 4.137, 22.593], [7.919, 5.828, 18.928], [7.897, 0.636, 22.592], [4.038, 5.817, 20.686], [5.129, 5.895, 24.354], [9.25, 6.009, 20.633], [0.682, 9.093, 16.53], [6.427, 4.136, 23.98], [5.502, 0.689, 20.322], [7.897, 7.636, 22.595], [5.49, 4.082, 20.328], [2.646, 0.635, 22.589], [10.425, 0.636, 22.402], [10.385, 2.386, 24.358], [7.572, 9.386, 24.409], [2.643, 4.138, 22.583], [3.761, 9.384, 22.873], [5.13, 9.387, 24.346], [10.717, 0.614, 20.255], [2.896, 9.493, 19.086], [1.18, 0.634, 23.984], [10.424, 4.138, 22.404], [6.422, 7.636, 23.981], [1.311, 2.393, 20.481], [1.181, 4.135, 23.984], [4.127, 0.655, 18.877], [1.178, 7.633, 23.987], [1.346, 9.321, 20.465], [2.327, 5.881, 24.407], [9.303, 9.298, 20.649], [2.328, 2.388, 24.4], [8.485, 2.334, 16.918], [4.034, 2.422, 20.744], [8.072, 2.382, 18.944], [3.763, 5.886, 22.875], [9.013, 9.386, 22.885], [5.13, 2.387, 24.345], [10.747, 4.168, 20.254], [7.571, 2.386, 24.404], [6.565, 9.432, 20.507], [9.454, 0.571, 18.682], [9.015, 2.386, 22.883], [10.688, 7.628, 20.322], [3.762, 2.388, 22.871], [6.83, 4.091, 18.658], [9.313, 2.374, 20.647], [10.425, 7.633, 22.403], [1.345, 5.944, 20.437], [2.92, 5.801, 18.971], [7.981, 9.503, 18.908], [5.172, 7.634, 22.393], [9.418, 0.402, 16.224], [5.155, 7.828, 16.79], [4.198, 7.683, 18.884], [2.382, 6.022, 14.932], [3.029, 2.391, 16.909], [6.962, 7.649, 18.805], [9.994, 3.981, 16.408], [7.411, 8.3, 12.705], [4.953, 3.942, 16.622], [1.08, 2.876, 12.97], [7.27, 5.964, 16.735], [6.588, 5.839, 20.476], [8.888, 5.29, 12.177], [5.902, 3.211, 11.058], [3.752, 5.897, 16.984], [8.631, 0.833, 12.186], [10.003, 7.62, 12.755]]}, "notes_on_the_results": {"known_limit": "Where our DFT code holds a lanthanide's 4f shell in the core, it uses pslibrary's PAW files with an added f projector. That projector was set by agreement with VASP, so a repeat in VASP isn't wholly independent. "}, "run_times": ["melt and quench of 2 cells with the learned potential PET-MAD, 64 runs (161 atoms): 2,015 to 6,331 s each on 4 vCPUs (AMD EPYC, Intel Xeon).", "r²SCAN relaxation in our DFT code, 127 runs (161 atoms): 126 to 974 s each on 16 vCPUs (AMD EPYC, Intel Xeon).", "HSE06 single point in our DFT code, 4 runs (161 atoms): 677 to 1,255 s each on 16 vCPUs (AMD EPYC, Intel Xeon)."]}